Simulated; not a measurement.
{"formula": "Pb2SnS4", "space_group": "Cmmm", "property": "band gap", "method": {"name": "HSE06, without phonons or spin–orbit coupling, but for the values that name the coupling", "program": "dft", "known_error": "In our tests on 56 compounds of Tl, Pb or Bi, HSE06 without spin–orbit coupling missed the measured gap by 0.5 eV on average, and was usually too wide."}, "notes": ["The change that spin–orbit coupling makes to the gap is from HSE06 made self-consistent with it.", "The gap with the coupling is the one to compare with measurement.", "In our tests on 16 gaps under 4 eV, HSE06 with the coupling was 0.2 eV narrower than measured on average, and it can be 1 eV narrower in an ionic crystal.", "Coordinates of k are in the reciprocal axes of the conventional cell.", "The remaining notes are on the crystal's structure and ground state.", "The ground state's two gaps alone don't show whether spin–orbit coupling has inverted the bands."], "caution": "Some of these results are doubtful; see the notes after them.", "structure": {"cell": {"a": 8.669, "b": 11.645, "c": 3.887}, "sites": [["Pb", "4e", 0.25, 0.25, 0], ["Sn", "2c", 0.5, 0, 0.5], ["S", "4g", 0.2956, 0, 0], ["S", "4j", 0, 0.2793, 0.5]], "relaxed_in": "r²SCAN+rVV10", "starting_structure": "a calculated one from the Alexandria database"}, "values": {"band_gap_eV": 0.79, "gap_type": "direct", "valence_top_at": "Γ", "conduction_bottom_at": "Γ", "least_direct_gap_eV": 0.79, "band_gap_with_spin_orbit_eV": 0.31, "gap_type_with_spin_orbit": "indirect", "least_direct_gap_with_spin_orbit_eV": 0.76}, "ground_state": {"method": "r²SCAN+rVV10", "program": "dft", "energy_above_hull_meV_per_atom": 73, "band_gap_eV": 0.38, "band_gap_with_spin_orbit_eV": 0.08, "magnetic_order": "none"}, "notes_on_the_results": {"notes": ["The conduction bands are as low at the zone-boundary point k = (0, 1, 0.5), to within 0.01 eV.", "In so narrow a gap the coupling may have inverted the bands, which this calculation doesn't check.", "The remaining notes are on the crystal's structure and ground state.", "Another structure of this formula, one built by analogy with a form of Pb₂GeS₄, in space group P2_1/c, lies 12 meV per atom below the crystal."]}, "run_times": {"this_property": ["HSE06 single point with band energies, 2 runs (7 atoms): 18 s (54 k-points, bands at 4 k-points) and 20 s (105 k-points, bands at 5 k-points) on 16 vCPUs (Intel Xeon).", "HSE06+SOC single point (7 atoms, 54 k-points): 38 s on 16 vCPUs (AMD EPYC).", "HSE06+SOC single point with band energies (7 atoms, 54 k-points, bands at 4 k-points): 53 s on 16 vCPUs (AMD EPYC).", "Together these used 34 vCPU-minutes."]}}